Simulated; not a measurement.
{"formula": "Zn3BeO4", "space_group": "Pmn2_1", "property": "Seebeck coefficient against doping and temperature", "of": {"carriers": "electrons"}, "method": {"name": "Boltzmann equation at a constant relaxation time, on HSE06's bands with spin–orbit coupling, as our own script fitted them to its levels and r²SCAN's", "program": "The DFT code and BoltzTraP2 26.3.1"}, "notes": ["BoltzTraP2 interpolated the bands from 108 k-points that symmetry leaves distinct, and misses further points near the edges by about 2 meV.", "Each mass is that of one parabolic band with as many electrons and the same conductivity or Seebeck coefficient.", "The values without an axis are for grains of all orientations side by side.", "While one sign of carrier conducts, the coefficient depends on how the relaxation time changes with energy, and not on its length. The second set of values has scattering in proportion to the density of states, which in doped crystals missed measurements by more, nearly always falling short, and sometimes had the wrong sign.", "The highest power factor is sought among the dopings of 10¹⁷ to 10²¹ per cm³ that give the coefficient the carriers' own sign, and leave the Fermi level within 0.5 eV of the gap.", "Doping only moves the Fermi level in the static crystal's bands, which is crude at 10²¹ per cm³. Phonon drag and polarons are left out, and whether the crystal can be so doped or so heated isn't calculated.", "The remaining notes are on the crystal's structure and ground state.", "The gap of an oxide of Zn, Cd, In or tetravalent Sn in r²SCAN is often half the real one."], "caution": "Some of these results are doubtful; see the notes after them.", "structure": {"cell": {"a": 6.163, "b": 5.35, "c": 5.011}, "sites": [["Zn", "2a", 0, 0.1536, 0], ["Zn", "4b", 0.2476, 0.3283, 0.4979], ["Be", "2a", 0, 0.8273, 0.4966], ["O", "2a", 0, 0.1199, 0.6066], ["O", "2a", 0, 0.8229, 0.1689], ["O", "4b", 0.2231, 0.6817, 0.6047]], "relaxed_in": "r²SCAN", "starting_structure": "a calculated one from the Alexandria database"}, "values": {"net_doping_per_cm3": [1e+18, 1e+19, 1e+20, 1e+21], "seebeck_coefficient_microvolt_per_K": {"300 K": [-348, -164, -46, null], "600 K": [-438, -245, -88, null], "900 K": [-492, -296, -124, null]}, "seebeck_coefficient_with_scattering_by_density_of_states_microvolt_per_K": {"300 K": [-299, -124, -26, null], "600 K": [-388, -198, -55, null], "900 K": [-440, -246, -83, null]}, "seebeck_coefficient_by_axis_microvolt_per_K": {"a": {"300 K": [-348, -164, -46, null], "600 K": [-438, -245, -88, null], "900 K": [-492, -296, -124, null]}, "b": {"300 K": [-348, -164, -46, null], "600 K": [-438, -245, -88, null], "900 K": [-492, -297, -124, null]}, "c": {"300 K": [-348, -164, -46, null], "600 K": [-438, -245, -88, null], "900 K": [-492, -296, -124, null]}}, "conductivity_over_relaxation_time_1e18_per_ohm_m_s": {"300 K": [0.086, 0.85, 7.8, null], "600 K": [0.083, 0.82, 7.7, null], "900 K": [0.08, 0.8, 7.6, null]}, "conductivity_over_relaxation_time_by_axis_1e18_per_ohm_m_s": {"a": {"300 K": [0.086, 0.85, 7.8, null], "600 K": [0.083, 0.82, 7.7, null], "900 K": [0.08, 0.8, 7.6, null]}, "b": {"300 K": [0.085, 0.84, 7.7, null], "600 K": [0.082, 0.81, 7.6, null], "900 K": [0.079, 0.79, 7.5, null]}, "c": {"300 K": [0.087, 0.86, 7.9, null], "600 K": [0.084, 0.83, 7.8, null], "900 K": [0.081, 0.81, 7.6, null]}}, "fermi_level_above_the_conduction_band_bottom_eV": {"300 K": [-0.04, 0.04, 0.23, null], "600 K": [-0.13, 0.0, 0.22, null], "900 K": [-0.25, -0.06, 0.2, null]}, "conductivity_mass_in_electron_masses": {"300 K": [0.33, 0.33, 0.36, null], "600 K": [0.34, 0.34, 0.37, null], "900 K": [0.35, 0.35, 0.37, null]}, "seebeck_mass_in_electron_masses": {"300 K": [0.32, 0.32, 0.33, null], "600 K": [0.32, 0.33, 0.34, null], "900 K": [0.33, 0.33, 0.34, null]}, "highest_power_factor_over_relaxation_time_1e10_W_per_m_K2_s": {"300 K": 2.3, "600 K": 6.5, "900 K": 12}, "doping_at_that_power_factor_per_cm3": {"300 K": 2e+19, "600 K": 5e+19, "900 K": 9e+19}, "seebeck_coefficient_at_that_power_factor_microvolt_per_K": {"300 K": -130, "600 K": -132, "900 K": -134}, "gap_of_these_bands_eV": 3.48}, "ground_state": {"method": "r²SCAN", "program": "dft", "energy_above_hull_meV_per_atom": 23, "magnetic_order": "none"}, "notes_on_the_results": {"notes": ["The bands are r²SCAN's, corrected by a fit to HSE06's own levels at 42 k-points. Near the edges the fit misses a point that is left out of it by about 2 meV, on average.", "The bands have a gap of 3.48 eV, against a gap of 2.21 eV in r²SCAN with spin–orbit coupling.", "Within 0.3 eV of their bottom, the conduction bands have minima at Γ (one valley).", "A null Seebeck coefficient at one doping is where the Fermi level would lie over 0.5 eV beyond the gap, which wasn't calculated.", "The remaining notes are on the crystal's structure and ground state.", "Learned potentials relaxed some other structures of this formula and put them higher, and DFT didn't calculate them, so one may still be lower."], "on_the_method": {"known_error": "In our only tests with gaps over 1 eV in r²SCAN, on three oxides and TiCoSb, whose gaps reach 2.2 eV, it fell short of all 14 measured coefficients, typically by a third."}}, "run_times": {"this_property": ["r²SCAN+SOC single point with band energies, 4 runs (16 atoms, 72 k-points): from 16 s (bands at 12 k-points) to 40 s (bands at 54 k-points) on 16 vCPUs (AMD EPYC), summing to 1.8 min.", "Gaussian-process model of a hybrid's correction to the bands, 3 runs: 2 to 3 s each on 4 vCPUs (Intel Xeon), summing to 7 s.", "HSE06+SOC single point with band energies, 2 runs (16 atoms, 36 k-points, light settings): 2.8 min (bands at 12 k-points) and 5.4 min (bands at 18 k-points) on 16 vCPUs (AMD EPYC).", "BoltzTraP2, band interpolation and Boltzmann transport (16 atoms, 18 bands, 108 irreducible k-points): 10 s on 4 vCPUs (Intel Xeon).", "BoltzTraP2, band interpolation and search for valleys (16 atoms, 18 bands, 108 irreducible k-points): 4 s on 4 vCPUs (Intel Xeon).", "Together these used 2.7 vCPU-hours."]}}